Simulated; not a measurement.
{"material": "amorphous SiO₂/largely crystalline HfO₂ with an oxide layer of Pa", "family": "dipole layers between amorphous silica and largely crystalline hafnia", "design": {"dopant": "Pa", "codopant": null, "share": 50}, "added_cations_1e14_per_cm2": {"Pa": 7.26}, "method": "Learned potentials made this structure. NEP89 quenched the two films, and PET-MAD relaxed them, and then, with every mass set to 25 u, melted the middle of the stack at 5000 K, held it at 3200 K for 4.5 ps, cooled it to 1400 K in 9 ps and then to 100 K, and relaxed it. r²SCAN at 500 eV (PAW, Γ point, dipole correction) then relaxed it for up to 12 steps, towards 0.12 eV/Å. Atoms tagged 0 stayed where the potentials put them, and those tagged 2 moved as one body. The undoped stacks' and crystalline oxides' values were calculated beforehand in the DFT code, with the same PAW files. A threshold shift is the vacuum step of a blank, which is the same stack with a layer of HfO₂, less this stack's.", "check_against_measurements": "This method missed its check: for six elements, differences between mean shifts were 0.32 V off, where 0.25 was allowed and predicting no change gives 0.44. That supports a large change's direction, and not its size. The other quantities are unchecked. No measured shift was compared for Pa.", "limits": "There is no silicon channel, gate metal or fixed charge, and the layer was put at the interface by hand. The potentials have no explicit long-range electrostatics. PET-MAD's energies favour large dipoles more than r²SCAN's do, so it probably exaggerates differences between layers. The slab's free faces can set its gap. The melt's height is fixed by an assumed volume for each oxide, which the added thickness mostly repeats.", "note": "This is one small glass. Its step scatters from glass to glass by 0.6 to 1.2 V, depending on the layer, so only the mean of many is a prediction. A state's shares are as the DFT code divides it among the atoms, and another division would give other shares.", "zero_of_the_shifts": "The blank only adds HfO₂ to HfO₂, which should shift nothing, yet its vacuum step lies 0.26 ± 0.05 V from that of the stack with no layer, for an unknown cause. So the zero of these shifts is unsure by about that much, and those from the blank were mostly more negative than the measured ones.", "threshold_shift_of_all_cells_V": {"mean": -0.263, "standard_error": 0.056, "cells": 127, "mean_from_the_stack_with_no_layer": 0.001}, "r2SCAN": {"vacuum_step_hafnia_less_silica_eV": -0.298, "slab_gap_eV": 2.472, "highest_filled_state_shares": {"Si": 0.0, "O": 0.96, "Hf": 0.04, "Pa": 0.0}, "lowest_empty_state_shares": {"Si": 0.0, "O": 0.1, "Hf": 0.01, "Pa": 0.89}, "threshold_shift_V": -1.328, "largest_force_left_eV_per_angstrom": 0.15, "dopants": {"Pa": {"effective_coordination_number": 5.62, "oxygen_bond_angstrom": 2.188, "share_of_its_oxygens_on_Si": 0.32, "share_of_its_oxygens_on_Hf": 0.68}}, "Si_O_Si_bridges": 38, "oxygens_on_one_Si": 19, "O_O_bonds": 0}, "structure_from_the_learned_potentials": {"cell_angstrom": [10.5, 10.5, 30.0], "elements": "Si Si O O Si O O Si O Si Si Si O O O O Si Si O O O O Si O O O O O Si O Si O O O O O Si O Si O Si O O O O O O O O O Si O Si Si Si Si O Si O O O O O Si Si O O O O O O Si O O O O O O Hf O O O O O Hf O O Hf O Hf O O Hf O O O Hf Hf O Hf Hf O O Hf O O O O Hf Hf O Hf Hf Hf O O O O Hf O O O O O O O Hf O Hf Hf O O Hf O O O O Hf Hf Hf O Hf O O O O O Pa O O Pa Pa O O Pa O O Pa O O O O O O Pa O O Pa O O O Pa", "tags": "1001111011100101110100101010010110101001110001111110100011100001001110101122122121122222211111211212222112122221212111122211111121222121212111221111111111111111111111111111", "positions_angstrom": [[6.932, 6.695, 15.782], [10.06, 7.42, 6.388], [2.42, 7.739, 7.526], [3.064, 8.036, 9.889], [7.598, 4.119, 9.768], [0.757, 3.344, 9.684], [5.743, 7.558, 10.015], [6.4, 3.985, 6.934], [4.594, 4.12, 13.296], [1.214, 2.526, 11.073], [2.26, 1.432, 14.972], [7.18, 6.887, 6.081], [9.618, 8.591, 7.439], [5.093, 2.708, 15.843], [2.889, 2.609, 8.45], [0.774, 9.24, 9.79], [10.237, 5.511, 10.825], [6.665, 8.856, 10.502], [6.654, 5.325, 5.991], [10.279, 5.563, 12.396], [2.307, 5.9, 5.73], [6.117, 7.909, 5.351], [5.313, 6.03, 10.568], [0.992, 3.598, 6.924], [4.324, 4.926, 9.832], [8.722, 7.001, 5.522], [8.304, 9.774, 13.816], [6.251, 1.048, 8.498], [8.091, 9.01, 7.804], [6.697, 5.168, 10.605], [3.432, 8.661, 8.376], [1.742, 1.01, 10.663], [7.342, 2.57, 10.241], [0.709, 1.144, 8.371], [6.093, 10.384, 10.736], [4.889, 4.062, 7.503], [7.031, 8.814, 13.553], [2.571, 5.163, 8.204], [4.986, 8.916, 5.976], [5.718, 9.557, 14.176], [1.517, 0.099, 9.318], [7.707, 5.886, 19.14], [0.806, 8.001, 5.483], [0.138, 6.085, 7.148], [6.625, 2.439, 6.353], [6.003, 1.96, 12.998], [4.778, 2.081, 10.503], [7.123, 1.22, 15.304], [4.175, 6.909, 18.709], [7.122, 8.41, 11.985], [1.52, 7.967, 10.506], [2.778, 10.134, 8.369], [8.514, 0.391, 14.984], [1.266, 2.675, 8.259], [3.678, 4.028, 8.57], [6.469, 0.862, 6.873], [4.72, 6.348, 12.031], [4.06, 5.685, 13.361], [2.511, 7.8, 14.994], [7.447, 4.266, 8.133], [7.717, 10.283, 6.817], [4.834, 8.659, 7.582], [3.55, 8.438, 5.289], [6.154, 1.395, 10.06], [1.484, 5.181, 6.979], [7.299, 7.582, 7.567], [9.099, 4.75, 10.059], [7.845, 9.175, 9.402], [7.747, 8.734, 18.688], [5.354, 0.035, 5.948], [1.403, 8.068, 12.098], [2.321, 7.546, 5.911], [10.13, 8.453, 20.586], [1.5, 2.831, 14.779], [3.712, 4.356, 24.66], [6.157, 7.85, 24.708], [3.446, 1.199, 13.877], [6.476, 6.098, 22.896], [7.593, 0.85, 23.175], [5.243, 5.632, 20.494], [3.756, 6.095, 22.699], [0.015, 8.265, 15.645], [1.444, 5.842, 19.538], [9.01, 9.598, 22.699], [7.594, 4.349, 23.182], [8.964, 7.85, 24.656], [3.71, 0.851, 24.651], [2.345, 7.847, 23.177], [6.152, 0.845, 24.7], [9.155, 8.422, 17.25], [8.185, 3.953, 13.225], [0.165, 1.236, 20.145], [4.342, 0.234, 19.704], [2.008, 7.286, 17.384], [8.958, 0.852, 24.652], [8.678, 10.122, 16.374], [3.895, 6.956, 16.516], [10.258, 6.098, 24.284], [7.56, 3.985, 21.066], [2.345, 4.349, 23.182], [5.01, 9.596, 24.279], [6.475, 2.6, 22.893], [1.23, 9.598, 22.897], [1.14, 5.358, 17.45], [2.658, 9.912, 18.796], [6.156, 4.345, 24.711], [1.732, 3.454, 18.184], [9.004, 2.603, 22.699], [5.007, 6.096, 24.287], [2.342, 0.85, 23.18], [3.755, 2.606, 22.701], [6.128, 7.368, 19.272], [7.597, 7.848, 23.181], [8.368, 9.37, 20.507], [1.226, 6.097, 22.89], [10.138, 6.977, 18.354], [2.993, 1.41, 16.454], [7.446, 7.749, 21.07], [8.99, 2.449, 20.546], [8.962, 4.356, 24.657], [3.758, 9.596, 22.695], [1.225, 2.598, 22.89], [2.499, 0.776, 20.982], [5.21, 0.679, 17.874], [2.794, 4.272, 21.017], [0.487, 5.423, 15.456], [3.211, 6.303, 20.416], [5.578, 1.555, 20.645], [10.257, 9.597, 24.286], [1.72, 2.729, 20.086], [0.907, 7.846, 24.707], [0.901, 0.85, 24.709], [5.007, 2.598, 24.286], [7.988, 0.764, 21.065], [0.905, 4.346, 24.707], [5.359, 9.075, 19.931], [3.714, 7.849, 24.65], [1.229, 9.748, 20.176], [10.256, 2.599, 24.284], [4.118, 2.379, 12.357], [5.944, 7.365, 16.927], [3.771, 3.173, 17.411], [6.481, 9.597, 22.888], [9.004, 6.1, 22.699], [2.342, 8.023, 21.008], [0.166, 9.578, 18.268], [9.571, 1.462, 14.445], [10.089, 3.481, 14.05], [10.457, 3.933, 20.636], [0.654, 6.58, 10.078], [5.408, 3.522, 20.529], [0.927, 7.024, 13.982], [3.162, 5.021, 16.796], [1.352, 0.11, 15.043], [5.194, 0.274, 15.877], [8.004, 2.58, 18.827], [2.468, 3.272, 11.71], [7.834, 4.284, 17.643], [7.182, 7.416, 14.368], [8.363, 6.668, 16.532], [3.617, 2.338, 19.285], [10.483, 2.64, 12.078], [5.498, 3.897, 18.338], [4.612, 6.366, 14.705], [6.576, 3.341, 14.392], [9.85, 4.569, 18.151], [8.618, 3.502, 15.803], [1.71, 9.315, 16.709], [3.948, 9.13, 16.495], [6.571, 5.11, 15.755], [2.452, 5.708, 13.305], [9.824, 6.035, 20.108]]}, "structure_after_r2SCAN": {"cell_angstrom": [10.5, 10.5, 30.0], "elements": "Si Si O O Si O O Si O Si Si Si O O O O Si Si O O O O Si O O O O O Si O Si O O O O O Si O Si O Si O O O O O O O O O Si O Si Si Si Si O Si O O O O O Si Si O O O O O O Si O O O O O O Hf O O O O O Hf O O Hf O Hf O O Hf O O O Hf Hf O Hf Hf O O Hf O O O O Hf Hf O Hf Hf Hf O O O O Hf O O O O O O O Hf O Hf Hf O O Hf O O O O Hf Hf Hf O Hf O O O O O Pa O O Pa Pa O O Pa O O Pa O O O O O O Pa O O Pa O O O Pa", "tags": "1001111011100101110100101010010110101001110001111110100011100001001110101122122121122222211111211212222112122221212111122211111121222121212111221111111111111111111111111111", "positions_angstrom": [[7.275, 6.44, 15.656], [10.06, 7.42, 6.388], [2.42, 7.739, 7.526], [3.111, 7.992, 9.858], [7.698, 4.055, 9.747], [0.907, 3.428, 9.822], [5.812, 7.514, 9.959], [6.4, 3.985, 6.934], [4.991, 4.015, 13.248], [1.392, 2.358, 11.156], [2.557, 1.166, 14.902], [7.18, 6.887, 6.081], [9.618, 8.591, 7.439], [5.403, 2.438, 15.689], [2.889, 2.609, 8.45], [0.796, 9.134, 9.759], [10.625, 5.032, 10.611], [6.742, 8.794, 10.476], [6.654, 5.325, 5.991], [10.808, 5.053, 12.199], [2.307, 5.9, 5.73], [6.117, 7.909, 5.351], [5.417, 5.982, 10.516], [0.992, 3.598, 6.924], [4.35, 4.908, 9.828], [8.722, 7.001, 5.522], [8.626, 9.577, 13.648], [6.251, 1.048, 8.498], [8.091, 9.01, 7.804], [6.777, 5.096, 10.564], [3.432, 8.661, 8.376], [1.864, 0.913, 10.59], [7.441, 2.496, 10.201], [0.709, 1.144, 8.371], [6.161, 10.315, 10.734], [4.889, 4.062, 7.503], [7.355, 8.59, 13.455], [2.571, 5.163, 8.204], [4.986, 8.916, 5.976], [6.058, 9.292, 14.118], [1.499, 0.019, 9.291], [8.174, 5.652, 19.008], [0.806, 8.001, 5.483], [0.138, 6.085, 7.148], [6.625, 2.439, 6.353], [6.26, 1.796, 12.874], [4.859, 2.034, 10.504], [7.43, 0.969, 15.161], [4.601, 6.648, 18.59], [7.317, 8.259, 11.879], [1.55, 7.803, 10.416], [2.778, 10.134, 8.369], [8.831, 0.14, 14.871], [1.266, 2.675, 8.259], [3.678, 4.028, 8.57], [6.469, 0.862, 6.873], [4.907, 6.309, 12.002], [4.422, 5.563, 13.346], [2.823, 7.623, 14.86], [7.447, 4.266, 8.133], [7.717, 10.283, 6.817], [4.834, 8.659, 7.582], [3.55, 8.438, 5.289], [6.238, 1.337, 10.073], [1.484, 5.181, 6.979], [7.299, 7.582, 7.567], [9.21, 4.607, 10.005], [7.905, 9.179, 9.388], [8.182, 8.47, 18.594], [5.354, 0.035, 5.948], [1.474, 7.853, 12.014], [2.321, 7.546, 5.911], [10.595, 8.119, 20.455], [1.849, 2.579, 14.675], [4.198, 4.088, 24.499], [6.644, 7.582, 24.547], [3.776, 0.945, 13.831], [6.964, 5.83, 22.735], [8.08, 0.582, 23.015], [5.674, 5.344, 20.346], [4.243, 5.827, 22.539], [0.406, 7.999, 15.57], [1.843, 5.596, 19.436], [9.497, 9.33, 22.538], [8.081, 4.081, 23.021], [9.451, 7.583, 24.496], [4.197, 0.583, 24.49], [2.832, 7.579, 23.016], [6.639, 0.578, 24.54], [9.526, 8.118, 17.122], [8.54, 3.754, 13.163], [0.614, 0.941, 20.012], [4.783, -0.045, 19.551], [2.404, 7.052, 17.251], [9.445, 0.584, 24.491], [8.958, 9.786, 16.211], [4.303, 6.745, 16.465], [10.745, 5.83, 24.124], [7.981, 3.684, 20.87], [2.832, 4.082, 23.021], [5.497, 9.328, 24.118], [6.962, 2.332, 22.732], [1.717, 9.331, 22.737], [1.517, 5.124, 17.34], [3.059, 9.629, 18.668], [6.643, 4.077, 24.55], [2.139, 3.214, 18.066], [9.491, 2.336, 22.538], [5.494, 5.829, 24.126], [2.829, 0.582, 23.019], [4.242, 2.338, 22.54], [6.571, 7.092, 19.175], [8.084, 7.58, 23.02], [8.855, 9.112, 20.379], [1.713, 5.83, 22.73], [10.561, 6.688, 18.203], [3.303, 1.124, 16.382], [7.942, 7.471, 20.917], [9.417, 2.185, 20.369], [9.449, 4.088, 24.496], [4.245, 9.328, 22.534], [1.712, 2.331, 22.729], [2.956, 0.498, 20.84], [5.596, 0.391, 17.72], [3.272, 3.993, 20.859], [0.81, 5.127, 15.332], [3.64, 6.033, 20.28], [6.011, 1.258, 20.496], [10.744, 9.33, 24.126], [2.126, 2.458, 19.963], [1.394, 7.578, 24.546], [1.388, 0.582, 24.548], [5.494, 2.331, 24.125], [8.442, 0.497, 20.9], [1.392, 4.078, 24.547], [5.792, 8.796, 19.809], [4.201, 7.581, 24.489], [1.677, 9.473, 20.074], [10.743, 2.331, 24.123], [4.367, 2.28, 12.4], [6.36, 7.14, 16.839], [4.174, 2.937, 17.3], [6.968, 9.329, 22.727], [9.491, 5.832, 22.538], [2.815, 7.763, 20.86], [0.551, 9.278, 18.133], [9.892, 1.25, 14.434], [10.43, 3.262, 13.994], [10.904, 3.643, 20.474], [0.794, 6.375, 9.972], [5.762, 3.22, 20.456], [1.268, 6.791, 13.904], [3.566, 4.788, 16.686], [1.651, -0.15, 14.944], [5.462, 0.087, 15.708], [8.521, 2.288, 18.598], [2.621, 3.086, 11.823], [8.231, 4.034, 17.543], [7.576, 7.177, 14.244], [8.724, 6.372, 16.383], [4.038, 2.085, 19.165], [10.61, 2.266, 12.061], [5.935, 3.584, 18.235], [5.051, 6.257, 14.644], [6.959, 3.098, 14.3], [10.233, 4.323, 18.058], [8.906, 3.279, 15.66], [2.098, 9.083, 16.619], [4.319, 8.892, 16.368], [6.87, 4.857, 15.687], [2.817, 5.495, 13.362], [10.231, 5.808, 20.01]]}, "run_times": ["melt and quench of 2 cells with the learned potential PET-MAD, 64 runs (172 atoms): 2,159 to 5,336 s each on 4 vCPUs (AMD EPYC, Intel Xeon).", "r²SCAN relaxation, 128 runs (172 atoms): 265 to 5,356 s each on 16 vCPUs (AMD EPYC, Intel Xeon).", "HSE06 single point, 4 runs (172 atoms): 489 to 1,378 s each on 16 vCPUs (AMD EPYC, Intel Xeon)."]}